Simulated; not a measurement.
{"fragment": "H", "formula": "H", "covered_by": "F*, 24 in the cell, or 15.2 a nm²", "face": "MnP-type RhSi(011)", "about": "Part of a network of reactions for the thermal atomic layer deposition of RhSi on itself. The slab was cut from the crystal at rev-vdW-DF2's lattice (a = 5.570, b = 3.107, c = 6.393 Å), and is 7.0 Å thick, with its lowest 50% of atoms held and Si outermost. In rev-vdW-DF2 it had the lowest surface energy of 38 endings of 9 low-index faces that aren't polar, each in its smallest cell, at chemical potentials midway between those of the film's equilibria with its two neighbouring solids. In rev-vdW-DF2's tests of this slab with Cl, CO and an adatom, a finer k-mesh than the energies' moved an energy of adsorption by up to 0.02 eV (1.2%), and more held layers by 0.05 eV (3.8%), where the percentages are of those energies' mean size. The film is taken to be this form of the crystal, though it may grow in another, or be amorphous.", "method": "Plane-wave PAW DFT in our DFT code. rev-vdW-DF2 made the structures and vibrations, from starts that learned potentials proposed, and r²SCAN+rVV10, optB88-vdW and RPBE are single points on those structures. optB88-vdW is close kin to rev-vdW-DF2, so their agreement shows little. RPBE has no dispersion, so it binds large fragments too weakly, to the slab and to each other. A star marks what is adsorbed. Energies are electronic, with no zero-point energy unless they say so. PET-MAD ran with D3 dispersion. The slab is Rh48Si48, with its lowest 48 atoms held, in a cell of 1.58 nm² by 22.5 Å, with a dipole correction. Its k-mesh is 2×2 shifted for structures and 2×2 shifted for energies, which are extrapolated from a Gaussian smearing of 0.2 eV. Each energy had a search for lower electronic states. rev-vdW-DF2's also tested for a magnet, and the other methods have spin only where it found one. In a bond or a structure the slab's atoms are marked (s) and the layer's (l), and z is from the slab's highest atom under the layer alone. Atoms count as bonded within 1.22 times the sum of their covalent radii plus 0.1 Å, and hollows of different stacking aren't told apart. Wavenumbers are with the slab held still, so by the reduced mass the stretch of a bond to one of its atoms is too low, by up to about half where that atom is much the lighter. The layer is held still too, so the stretch of a heavy atom's bond to one of its light atoms can be several times too low. The layer's copies are spectators, and whatever the equation names is added to them. Every structure has that same count, which stay whole on the slab but are arranged anew, and its energy is taken against the layer alone, as its own search arranged it, which needn't be the lowest way. What is added can squeeze the spectators into the rest of a small cell, which can cost more than on a wide face at this coverage. Only a metal atom that is added, bare or in a complex, may bond to spectators, and not if one of its ligands is their like. Any other bond to one counts as another species, and so as another step. Whether such a layer would form, or last at a process's temperature, isn't tested here.", "the_layer_alone_in_rev-vdW-DF2": {"copies_by_their_bonds": {"F to 1 Si": 16, "F to 1 Rh and 1 Si": 4, "F to 2 Rh and 1 Si": 4}, "copies_under_a_slab_atom": 4, "it_rebuilds_the_face": "It moves atoms of the slab by up to about 1.7 Å."}, "known_errors": ["Against 9 binding energies of H, O and small molecules on Ru, Rh and Ir, derived from measurements, the mean absolute error was 0.33 eV (29% of the mean size) in rev-vdW-DF2, 0.49 (43%) in r²SCAN+rVV10, 0.33 (29%) in optB88-vdW and 0.29 (25%) in RPBE. In rev-vdW-DF2, all of them were too strong. RPBE's error is mostly that of NH₃ and two alkanes, which it binds too weakly or not at all. In rev-vdW-DF2, 7 differences between them of over 0.2 eV (0.61 on average) were 25% off, and 100% had the right sign. So rev-vdW-DF2 missed our pass mark (0.2 eV and 25%, with differences under 50% off and 85% right in sign). Trends between faces are barely tested. No measured case had a halogen, a precursor or a large ligand, or was on Mo or a compound.", "That check is of clean faces. Among spectators only two values were checked, water's binding among O on Ru and CO's barrier to burning among O on Rh (with 0.44 of a layer, against the measured 0.5), and the mean absolute error was 0.18 eV (20% of the mean size) in rev-vdW-DF2, 0.33 (37%) in r²SCAN+rVV10, 0.18 (21%) in optB88-vdW and 0.27 (30%) in RPBE. These are too few for a pass.", "A lower arrangement may exist. A fragment that is no step's reactant has seldom had such a start.", "Of 161 random states and tops on covered faces, a search twice as long from another seed found one lower by over 0.1 eV for 29 (18%), by 1.12 eV at most, and only a higher one for 25. It found one for 1 of the 2 that had none.", "In 14 random cases with no spin in the narrower cells, VASP's r²SCAN+rVV10 gave the saddles' heights over their two ends within 0.008 eV of this program's on average (1.0% of their mean size), and 0.04 eV at worst."], "search": "The learned potential PET-MAD relaxed 120 starts, and then 64 changes to the lowest. Some were set aside, as one of the slab's atoms left its site (54 starts); a spectator rose out of contact with the slab (4 starts); it bonded to a spectator (4 starts). Another learned potential relaxed the lowest again. DFT relaxed 2 of the proposed structures.", "reaction": "0.5 H2(g) → H*", "its_energy_eV": {"covered": {"r²SCAN+rVV10": -0.15, "optB88-vdW": -0.08, "RPBE": 0.02, "signs": "too near zero to tell"}, "clean": {"rev-vdW-DF2": -0.29, "r²SCAN+rVV10": -0.37, "optB88-vdW": -0.31, "RPBE": -0.22}}, "rise_from_the_clean_face_eV": {"r²SCAN+rVV10": 0.22, "optB88-vdW": 0.23, "RPBE": 0.24, "signs": "agree"}, "in_rev-vdW-DF2": {"bonded": "H to 2 Rh", "bonded_on_the_clean_face": "H to 1 Si", "bonds_to_the_slab_Å": {"H1–Rh(s)": [1.68, 1.81]}, "bader_charge_e": -0.15, "work_function_eV": {"the_layer_alone": 7.07, "with_it": 7.09}, "wavenumbers_cm-1": "405 1017 1534", "to_the_nearest_spectators_Å": ["H1–F(l) 2.51", "H1–F(l) 2.69", "H1–F(l) 2.96"], "structure_Å": "H1 0.00 0.00 -1.61; Rh(s) 1.69 0.21 -2.24; Rh(s) -0.88 1.36 -2.04; F(l) 1.45 -1.09 0.12; F(l) -1.04 -1.09 0.61; F(l) 1.69 1.78 0.05"}, "doubts": ["Some of these results are doubtful; see the notes after them."], "notes_on_the_results": {"doubts": ["H*, with the layer, moves an atom of the slab by about 2.23 Å, so it doesn't simply lie on the face as that was cut.", "In rev-vdW-DF2 1 of 2 starts of H* didn't stay as they were. The lowest of those moved an atom of the surface by 2.3 Å, 0.17 eV above the given state.", "The layer itself may not last. In rev-vdW-DF2 a structure of it in which one of the slab's atoms left its site lay 2.40 eV lower, and was set aside."]}, "run_times": ["a search for a fragment's layers with the learned potential PET-MAD (128 atoms): 7,575 s on 16 vCPUs (AMD EPYC).", "anneals by molecular dynamics, and relaxations with a learned potential, and not DFT (120 atoms): 134 s on one shared H100.", "relaxations with a learned potential, and not DFT, 2 runs (120 to 121 atoms): 1 to 4 s each on one shared H100.", "rev-vdW-DF2 relaxation of a slab in our DFT code, 7 runs (120 to 121 atoms): 156 to 795 s each on 16 vCPUs (AMD EPYC, Intel Xeon).", "rev-vdW-DF2 single point on a slab in our DFT code, with a search for lower electronic states, 5 runs (120 to 121 atoms): 62 to 458 s each on 16 vCPUs (AMD EPYC, Intel Xeon).", "a search for a fragment's poses with the learned potential PET-MAD (97 atoms): 116 s on 16 vCPUs (AMD EPYC).", "a search for a fragment's poses among spectators with the learned potential PET-MAD (121 atoms): 1,779 s on 16 vCPUs (Intel Xeon).", "r²SCAN+rVV10 single point on a slab in our DFT code, with a search for lower electronic states, 3 runs (120 to 121 atoms): 168 to 215 s each on 16 vCPUs (AMD EPYC).", "optB88-vdW single point on a slab in our DFT code, with a search for lower electronic states, 3 runs (120 to 121 atoms): 60 to 123 s each on 16 vCPUs (AMD EPYC, Intel Xeon).", "RPBE single point on a slab in our DFT code, with a search for lower electronic states, 3 runs (120 to 121 atoms): 31 to 44 s each on 16 vCPUs (AMD EPYC, Intel Xeon).", "rev-vdW-DF2 force constants of an adsorbate by finite differences in our DFT code (121 atoms): 361 s on 16 vCPUs (Intel Xeon)."]}